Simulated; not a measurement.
{"formula": "TiTa3Nb2", "space_group": "Cmmm", "property": "magnetic moments under pressure", "method": {"name": "r²SCAN, from cells of slightly less and more volume with the shape and atoms relaxed, at 0 K", "program": "dft", "known_error": "In our tests of r²SCAN on three strongly magnetic metals, the net moment's fall with pressure was within 12% of the measured one in two of them, but three times too small in YFe₂, and in 29 crystals whose d ln m/d ln V was 1 or more, another meta-GGA found no magnetic order in half, and typically differed by a factor of two in the rest."}, "notes": ["The values leave out spin–orbit coupling.", "The remaining notes are on the crystal's structure and ground state.", "r²SCAN can give a metal moments that are too large, or that the real one lacks, and can choose the wrong order."], "values": {"log_moment_slope_with_log_volume": 7.74, "hydrostatic_bulk_modulus_GPa": 169}, "structure": {"cell": {"a": 4.635, "b": 13.994, "c": 3.312}, "sites": [["Ti", "2a", 0, 0, 0], ["Ta", "2c", 0.5, 0, 0.5], ["Ta", "4i", 0, 0.3336, 0], ["Nb", "4j", 0, 0.1662, 0.5]], "relaxed_in": "r²SCAN", "starting_structure": "a calculated one from the Alexandria database"}, "ground_state": {"method": "r²SCAN", "program": "dft", "energy_above_hull_meV_per_atom": 41, "magnetic_order": "antiferromagnetic"}, "notes_on_the_results": {"notes": ["With 2% less and more volume (steps of 0.02 in ln V), and the shape and atoms relaxed, in the same magnetic order, the pressure changes by +3.50 and −3.28 GPa, which is a bulk modulus of 169 GPa. Each 1% of volume changes a by 0.28%, b by 0.36% and c by 0.35%.", "The integral of the spin density's size, which is 0.26 μB per atom, changes by −16.55% when squeezed and by +14.42% when stretched, so d ln m/d ln V is 7.74."]}, "run_times": {"this_property": ["r²SCAN relaxation in a fixed cell, 8 runs (12 atoms, 432 k-points, spin-polarised): from 25 s (1 step) to 84 s (4 steps) on 16 vCPUs (AMD EPYC), summing to 6.2 min."]}}